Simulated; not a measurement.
{"formula": "SrVF6", "space_group": "P-1", "property": "effective masses", "method": {"name": "r²SCAN+U without spin–orbit coupling or phonons, as the bare bands' conductivity masses, averaged over each edge's carriers at 300 K", "program": "The DFT code and BoltzTraP2 26.3.1"}, "notes": ["A carrier's mass is the harmonic mean over directions.", "The distance to the next band is the least at one k-point, among the states within 0.1 eV of the edge.", "A density-of-states mass is that of one band with both spins which would hold as many carriers.", "The moments are held in their order, which a real crystal may have lost at 300 K. Another order, even of nearly the same energy, can halve or double a heavy mass.", "Values are capped at 50 mₑ. A heavier mass is only rough, and the interpolation's noise can make it far too light.", "These masses can depend strongly on the U, and with the same U two codes differed by a quarter in one of our tests. Real carriers in such a crystal may hop as small polarons, which are left out.", "Coordinates of k are in the reciprocal axes of the conventional cell.", "The remaining notes are on the crystal's structure and ground state.", "In our tests on five chlorides and bromides, the gap in r²SCAN with a U was up to 1.5 eV too narrow. We have tested no fluoride, whose gap may be several eV too narrow.", "r²SCAN+U can choose the wrong magnetic order, or give one to a crystal that really has none.", "A U can give moments to a compound with one d electron that really has none, as it does the metal SrVO₃, and VO₂, whose ions really pair.", "With a U, an order of the d orbitals can distort a crystal far more than it really does."], "caution": "Some of these results are doubtful; see the notes after them.", "structure": {"cell": {"a": 4.626, "b": 4.646, "c": 4.819, "alpha": 98.12, "beta": 98.09, "gamma": 98.47}, "sites": [["Sr", "1a", 0, 0, 0], ["V", "1h", 0.5, 0.5, 0.5], ["F", "2i", 0.1886, 0.2582, 0.5767], ["F", "2i", 0.2504, 0.5717, 0.1878], ["F", "2i", 0.4251, 0.8165, 0.747]], "relaxed_in": "r²SCAN+U (U = 1 eV on V)", "starting_structure": "a calculated one, made by putting other elements into a structure from the Materials Project or the Crystallography Open Database and relaxing it with the learned potential PET-OMat"}, "values": {"electron_mass_mₑ": 8.4, "electron_masses_by_direction_mₑ": {"at 39° from c": 6.5, "at 40° from the normal to the bc plane": 8.2, "at 11° from b": 12}, "electron_density_of_states_mass_mₑ": 4.1, "effective_density_of_conduction_states_at_300_K_per_cm3": 2e+20, "conduction_bottom_at": "zone-boundary point k = (0.5, −0.5, 0)", "distance_to_the_next_conduction_band_of_its_spin_eV": 0.09, "distance_to_the_conduction_bottom_of_the_other_spin_eV": 0.76, "hole_mass_mₑ": 37, "hole_masses_by_direction_mₑ": {"at 16° from the normal to the ab plane": 19, "at 23° from b": "over 50", "at 18° from a": "over 50"}, "hole_density_of_states_mass_mₑ": 19, "effective_density_of_valence_states_at_300_K_per_cm3": 2e+21, "valence_top_at": "zone-boundary point k = (0, 0.5, 0)", "distance_to_the_next_valence_band_of_its_spin_eV": 2.27, "distance_to_the_valence_top_of_the_other_spin_eV": 2.31}, "ground_state": {"method": "r²SCAN+U", "program": "dft", "energy_above_hull_meV_per_atom": 0, "magnetic_order": "ferromagnetic", "kind_of_order_is_decided_in_this_method": false}, "notes_on_the_results": {"notes": ["Holes, whose edge lies at the zone-boundary point k = (0, 0.5, 0): 18.6 mₑ at 16° from the normal to the ab plane, 58 at 23° from b and 98 at 18° from a, with a harmonic mean of 36.9. Their density-of-states mass, that of one band with both spins which would hold as many carriers as all their valleys do, is 18.8 mₑ. At the edge's own wavevector, the next band of its spin lies 2.59 eV lower. Among the states within 0.1 eV of the edge, that vertical distance falls to about 2.27 eV. The other spin's edge lies about 2.31 eV lower.", "The gap of these bands, 1.36 eV, is well under HSE06's, 3.30, but HSE06 can overstate the gaps of such compounds, so either may be the nearer.", "The remaining notes are on the crystal's structure and ground state.", "The crystal's relaxation moved far from the starting structure.", "The crystal's relaxation began in space group R-3 with 8 atoms in the primitive cell, and didn't keep that symmetry.", "The magnetic order is undecided, since the lowest states are too close to rank with confidence.", "The gap depends on the order: in r²SCAN+U and on the same k-points, another state, with opposed spins and no net moment, has a gap that is 0.11 eV wider."], "on_the_method": {"known_error": "We have no test on magnets or on bands as narrow as its electrons' and holes', whose masses depend strongly on the functional and the U, and whose real carriers often hop as small polarons."}}, "run_times": {"this_property": ["r²SCAN+U single point with band energies, 4 runs (8 atoms, 420 k-points, spin-polarised): from 13 s (bands at 146 k-points) to 42 s (bands at 320 k-points) on 16 vCPUs, summing to 91 s.", "BoltzTraP2, band interpolation and Boltzmann transport (8 atoms, 3 bands, 401 irreducible k-points): 6 s on 4 vCPUs (AMD EPYC).", "Together these used 25 vCPU-minutes."]}}